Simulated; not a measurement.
{"formula": "RbLiCrO4", "space_group": "P6_3", "property": "band gap under pressure", "method": {"name": "r²SCAN, from cells of slightly less and more volume with the shape and atoms relaxed, at 0 K", "program": "dft", "known_error": "In our tests of r²SCAN on nine mostly stiff crystals without moments, the gap's dE/d ln V was on average 1.0 eV from the measured one and its dE/dP 7 meV per GPa, though a soft crystal's error per GPa can be many times that."}, "notes": ["The remaining notes are on the crystal's structure and ground state.", "In a chromate or an alkali metal's vanadate, the gap in r²SCAN can be too wide, as four were by 15 to 23% in our tests."], "caution": "Some of these results are doubtful; see the notes after them.", "structure": {"cell": {"a": 5.363, "c": 9.194}, "sites": [["Rb", "2a", 0, 0, 0], ["Li", "2b", "1/3", "2/3", 0.1846], ["Cr", "2b", "1/3", "2/3", 0.7965], ["O", "2b", "1/3", "2/3", 0.9751], ["O", "6c", 0.0371, 0.384, 0.7396]], "relaxed_in": "r²SCAN", "starting_structure": "a calculated one from the Materials Project"}, "values": {"gap_slope_with_pressure_meV_per_GPa": 9.5, "gap_slope_with_log_volume_eV": -0.31, "least_direct_gap_slope_with_log_volume_eV": -0.36, "hydrostatic_bulk_modulus_GPa": 32.2}, "ground_state": {"method": "r²SCAN", "program": "dft", "energy_above_hull_meV_per_atom": 0, "band_gap_eV": 3.27, "magnetic_order": "none"}, "notes_on_the_results": {"notes": ["With 2% less and more volume (steps of 0.02 in ln V), and the shape and atoms relaxed, the pressure changes by +0.67 and −0.61 GPa, which is a bulk modulus of 32.2 GPa. Each 1% of volume changes a by 0.40% and c by 0.21%.", "The r²SCAN gap changes by +6 meV when squeezed and by −6 meV when stretched, so dE/d ln V is −0.31 eV and dE/dP is 9.5 meV per GPa.", "The least direct gap changes by +7 meV when squeezed and by −7 meV when stretched, so its dE/d ln V is −0.36 eV and its dE/dP is 11.1 meV per GPa.", "A slope of under 1 eV in the volume is within the method's error, so even its sign is unsure."]}, "run_times": {"this_property": ["r²SCAN relaxation in a fixed cell, 5 runs (14 atoms, 196 k-points): from 8 s (2 steps) to 16 s (6 steps) on 16 vCPUs (AMD EPYC), summing to 60 s.", "r²SCAN single point with band energies, 3 runs (14 atoms, 75 k-points): from 11 s (bands at 27 k-points) to 16 s (bands at 33 k-points) on 4 vCPUs (AMD EPYC), summing to 38 s.", "Together these used 19 vCPU-minutes."]}}